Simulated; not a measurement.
{"property": "formation energy and charge levels of a defect in a 2D semiconductor or insulator", "host": "monolayer MoTe₂ (2H)", "formula": "MoTe2", "defect": "an adatom of Tl", "symbol": "Tl_ad", "series": ["Adatoms on monolayer MoTe₂, with what is put in changing", "Monolayers with Tl as an adatom, with the host changing"], "method": "Plane-wave PAW DFT in our DFT code, on a free-standing monolayer that repeats only in its plane, with no symmetry and no vibrations. r²SCAN+rVV10 made 98 rough relaxations in a cell of 36 sites at one k-point, from different sites, remade bonds, random moves and net spins, and from the lowest neutral shapes among 120 relaxations in a learned potential. The search had no starts from the learned potential PET-MAD. In 3,051 other cases its starts gave a neutral form over 0.1 eV (4% of a typical gap) below the other first starts' in 1.0%, and such a form of another defect in 2.4%. That test covered only neutral states. r²SCAN+rVV10 relaxed the lowest few at each charge in the main cell of 108 sites at Γ, and HSE06, which has no dispersion here, relaxed the lowest few of those, and each charge's shape at the next. r²SCAN+rVV10 also tried HSE06's lowest. rev-vdW-DF2 relaxed only r²SCAN+rVV10's lowest, or failing that HSE06's. Each of these three functionals has its own lattice, which is held. Forces were brought under 0.025 eV/Å. The charges from −2 to +2 were tried. The screened hybrid is a single point on HSE06's structure. It is r²SCAN with a share of exact exchange that follows the sheet's calculated screening, from 5% at short range to 100% at long range. Spin–orbit coupling is only in the values that name it, which are single points with any moment along the normal. Each listed charge's lowest state in the main cell was tested by our DFT code's search for lower electronic states. A charged cell is corrected to a lone defect by our own form of the dielectric-slab correction (after Komsa and others, Phys. Rev. X 4, 031044), with r²SCAN+rVV10's static polarisabilities and the far atoms' potentials.", "lab_check_and_known_error": "This kind missed its lab check for levels, sites and ionisation energies, and passed it for the type of doping. The levels were measured by tunnelling in Mo and W dichalcogenides on substrates, while these sheets are free, and are themselves uncertain by 0.1 to 0.35 eV. With spin–orbit shifts added, HSE06's one-electron levels missed 21 measured depths by 0.30 eV on average (14% of the gap, against a mark of 10%), mostly by being shallower, and ordered 87% of clearly different pairs rightly. Its charge transition levels missed 12 by 0.29 eV (15%), the screened hybrid's by 0.27 (14%), and both ordered only 55% rightly. HSE06 had the measured type of doping in 24 of 26 cases, and the site, shape or spin in 10 of 14, some of them measured on thicker crystals, and two hosts' ionisation energies missed by 3% on average. Before doubtful measurements were set aside those were 25 of 29, 10 of 15 and, for three hosts, 6%. No formation energy was checked against a measurement. In r²SCAN+rVV10, and mostly in Mo and W dichalcogenides, a cell about twice as large moved formation energies and levels by 0.02 eV on average (under 1% of the mean energy or gap), though a shallow carrier's can move by 0.2. In that functional VASP repeated 49 formation energies to 0.02 eV on average (0.7% of their mean size), and 99 levels to under 0.01 eV (0.3% of the gap). In 59 cases from across this kind, a search with three times the starts found an HSE06 state that was over 0.1 eV lower (4% of a typical gap) at 10 of 195 charges, by up to 0.85 eV, though at none in a Mo or W dichalcogenide.", "definitions": "A defect counts as named while its guests stay near their sites and no other atom leaves its own by most of a bond. Other defects of the same atoms, such as swaps, weren't searched in full. Charge transition levels are thermodynamic, between the lowest shapes and spins found at each charge, and include the weakly screened energy of charging a sheet in vacuum. Of the band gaps, only the screened hybrid's and G₀W₀'s have that energy too, so a level just beyond another method's edge (a negative depth) can be inside a free sheet's gap. The screened hybrid's depths can be a few tenths of an eV too large, as its gap is mostly wider than G₀W₀'s and lacks spin–orbit coupling. A substrate or a dielectric would narrow the gap, and make donors and acceptors shallower. A carrier spreads over the cell if its mean weight on the outer half of the atoms is over 60% of that on all. A charge that is only such a carrier isn't counted, and a method that doesn't hold a charge has no value for its levels. A defect that is positive at mid-gap acts as a donor, and one that is negative as an acceptor, while a neutral one may still be a deep trap. There two charges are given where a level lies within 0.1 eV, and a neutral defect's spread carrier counts as given up. The screening length is 2π times the in-plane polarisability. One-electron levels are Kohn–Sham eigenvalues above that method's valence band, aligned by the far atoms with no charge correction. They're among the ten bands on either side of the last filled one, less those that spread over the cell. Without spin or spin–orbit coupling each holds two electrons. HSE06's solid reservoirs have r²SCAN+rVV10's cells, which are scaled to its own minimum unless they hold layers, chains or molecules. In a limit that is rich in one of the host's elements, the monolayer sets the other's, and no further compound is considered. A method in which the monolayer is unstable against its elements has no such limits. Heights count from the bent sheet, and nearest atoms are in Å from the defect's middle, with z along the normal. Moments are Hirshfeld's. A small v is a vacancy.", "notes": ["Tl_ad(0) has opposed moments in HSE06, which favours them, so it may be a broken-symmetry stand-in for the true spin state. Its largest moment is 0.8 μB there, and 0.7 in r²SCAN+rVV10.", "Tl_ad(-1) has opposed moments in HSE06, which favours them, so it may be a broken-symmetry stand-in for the true spin state. Its largest moment is 1.1 μB there, and 0.0 in r²SCAN+rVV10.", "At the charge +2, r²SCAN+rVV10 didn't hold a further hole at the defect.", "In HSE06 the level to the charge -2 lies well inside the conduction band, and isn't listed.", "In HSE06 and the screened hybrid the charge -1 is stable over less than 0.15 eV, which is within the method's error."], "host_values": {"lattice_constants_Å": {"HSE06": [3.512], "r²SCAN+rVV10": [3.54], "rev-vdW-DF2": [3.538]}, "bonds_in_HSE06_Å": {"Mo–Te": [2.7]}, "band_gap_eV": {"HSE06": 1.57, "screened hybrid": 1.9, "r²SCAN+rVV10": 1.17, "rev-vdW-DF2": 1.11, "r²SCAN+rVV10 with spin–orbit coupling": 1.04, "G₀W₀ from r²SCAN, on HSE06's structure": 1.67}, "valence_band_from_the_vacuum_eV": {"HSE06": -5.22, "screened hybrid": -5.4, "r²SCAN+rVV10": -5.08, "rev-vdW-DF2": -5.08, "r²SCAN+rVV10 with spin–orbit coupling": -4.95}, "static_screening_length_in_r²SCAN+rVV10_Å": 67.6, "carriers_trapped_by_the_perfect_sheet": {"about": "In the same cells and methods, the sheet with no defect was searched for a pair of holes or of electrons that traps itself, from joined atoms and broken bonds, and in HSE06 for a single carrier, from a few distortions. A positive depth means that they are lower trapped than in the band, and a negative one that the state is metastable. No barrier to trapping was calculated, and none of this was checked against a measurement.", "states": [{"carriers": "an electron", "structure_in_HSE06": "No bond is made or broken. The largest moment is 0.78 μB, on Mo.", "transition": "(0/-1)", "below_the_conduction_band_eV": {"HSE06": -0.06, "screened hybrid": 0.02}}, {"carriers": "two electrons", "structure_in_HSE06": "No bond is made or broken. The largest moment is 0.80 μB, on Mo.", "transition": "(0/-2)", "below_the_conduction_band_eV": {"HSE06": -0.33, "screened hybrid": -0.24}}]}, "formation_energy_eV_per_formula_unit": {"HSE06": -1.0, "r²SCAN+rVV10": -0.66, "rev-vdW-DF2": -0.53}}, "formation_energy_when_neutral_eV": {"from hcp Tl": {"HSE06": 0.82, "r²SCAN+rVV10": 0.98, "rev-vdW-DF2": 0.95}}, "energy_released_as_the_free_neutral_atom_joins_the_sheet_eV": {"HSE06": 1.14, "r²SCAN+rVV10": 1.36, "rev-vdW-DF2": 1.26}, "charge_with_the_Fermi_level_at_mid_gap": {"HSE06": "+1", "screened hybrid": "+1", "r²SCAN+rVV10": "+1", "rev-vdW-DF2": "+1"}, "charges_stable_within_the_gap": {"HSE06": [1, 0, -1], "screened hybrid": [1, 0, -1]}, "charge_transition_levels": [{"transition": "(+1/0)", "from_the_vacuum_eV": {"HSE06": -4.28, "screened hybrid": -4.2, "r²SCAN+rVV10": -4.25, "rev-vdW-DF2": -4.29, "r²SCAN+rVV10 with spin–orbit coupling": -4.26}, "above_the_valence_band_eV": {"HSE06": 0.94, "screened hybrid": 1.2, "r²SCAN+rVV10": 0.82, "rev-vdW-DF2": 0.79, "r²SCAN+rVV10 with spin–orbit coupling": 0.68}, "below_the_conduction_band_eV": {"HSE06": 0.63, "screened hybrid": 0.71, "r²SCAN+rVV10": 0.35, "rev-vdW-DF2": 0.31, "r²SCAN+rVV10 with spin–orbit coupling": 0.35}}, {"transition": "(0/-1)", "caution": "Some of these results are doubtful; see the notes after them.", "from_the_vacuum_eV": {"HSE06": -3.65, "screened hybrid": -3.58, "r²SCAN+rVV10": -3.55, "rev-vdW-DF2": -3.7, "r²SCAN+rVV10 with spin–orbit coupling": -3.56}, "above_the_valence_band_eV": {"HSE06": 1.56, "screened hybrid": 1.82, "r²SCAN+rVV10": 1.52, "rev-vdW-DF2": 1.38, "r²SCAN+rVV10 with spin–orbit coupling": 1.39}, "below_the_conduction_band_eV": {"HSE06": 0.01, "screened hybrid": 0.09, "r²SCAN+rVV10": -0.35, "rev-vdW-DF2": -0.27, "r²SCAN+rVV10 with spin–orbit coupling": -0.35}, "notes_on_the_results": {"caution": ["In HSE06 and the screened hybrid the perfect sheet's own level for trapped electrons is deeper than this one or within 0.2 eV of it, so in this step the defect holds them little better, if at all. At the charge -1 the carrier is lower when spread over the cell in r²SCAN+rVV10, where a higher state that holds it is counted."]}}], "agreement_of_the_methods": "HSE06, r²SCAN+rVV10 and rev-vdW-DF2 agree on the sign of the formation energy from the elements, and span 0.16 eV, or 16% of the largest. HSE06, screened hybrid, r²SCAN+rVV10 and rev-vdW-DF2 agree on its charge at mid-gap. From the vacuum, the 4 functionals' (+1/0) levels span 0.09 eV, or 6% of HSE06's gap. From the vacuum, the 4 functionals' (0/-1) levels span 0.15 eV, or 10% of HSE06's gap.", "states": [{"charge": 1, "method": "HSE06", "net_spin_μB": 0, "structure": "One Tl lies 2.61 Å beyond the sheet's outer plane of atoms, in line with a site of Mo along the normal, with 3 Te at 3.33 Å.", "Bader_charges_e": ["Tl +0.64"], "one_electron_levels_in_the_gap_eV": {"HSE06": [], "r²SCAN+rVV10 with spin–orbit coupling": ["0.96 (×2): empty"]}, "charge_correction_eV": 0.82, "nearest_atoms": ["Tl 0.00 0.00 4.41", "Te -1.78 -1.03 1.79", "Te 0.00 2.05 1.79", "Te 1.78 -1.03 1.79", "Mo 0.00 0.00 0.03"], "next_states_found": [{"higher_by_eV": {"HSE06": 0.11}, "net_spin_μB": 0, "structure": "One Tl lies 2.71 Å beyond the sheet's outer plane of atoms, in a hollow, with 3 Te at 3.41 Å."}]}, {"charge": 0, "method": "HSE06", "net_spin_μB": 1, "structure": "One Tl lies 2.49 Å beyond the sheet's outer plane of atoms, in line with a site of Mo along the normal, with 3 Te at 3.23, 3.26 and 3.33 Å.", "largest_moments_μB": ["Mo 0.83", "Mo 0.74", "Mo -0.50", "Mo -0.10", "Mo -0.09", "Mo 0.08", "Mo -0.08"], "Bader_charges_e": ["Tl +0.56"], "one_electron_levels_in_the_gap_eV": {"HSE06": ["0.58: up, filled, 70% on Mo, 28% on Te", "0.12: down, filled, 71% on Mo, 29% on Te"], "r²SCAN+rVV10 with spin–orbit coupling": ["0.70: filled"]}, "nearest_atoms": ["Tl 0.00 0.00 4.29", "Te 1.65 -1.00 1.71", "Te -0.12 2.03 1.75", "Te -1.98 -1.09 1.85", "Mo -0.31 -0.08 0.03"], "next_states_found": [{"higher_by_eV": {"HSE06": 0.1}, "net_spin_μB": 1, "structure": "One Tl lies 2.53 Å beyond the sheet's outer plane of atoms, in line with a site of Mo along the normal, with 3 Te at 3.28 Å."}, {"higher_by_eV": {"HSE06": 0.13}, "net_spin_μB": 1, "structure": "One Tl lies 2.59 Å beyond the sheet's outer plane of atoms, in a hollow, with 3 Te at 3.23, 3.37 and 3.41 Å. Its moments are opposed (a broken-symmetry state), so this isn't a true gap between multiplets."}]}, {"charge": -1, "method": "HSE06", "net_spin_μB": 0, "structure": "One Tl lies 2.41 Å beyond the sheet's outer plane of atoms, in line with a site of Mo along the normal, with 3 Te at 3.16, 3.23 and 3.29 Å.", "largest_moments_μB": ["Mo 1.08", "Mo -0.88", "Mo 0.78", "Mo -0.62", "Mo -0.58", "Mo -0.12", "Mo 0.10"], "Bader_charges_e": ["Tl +0.51"], "one_electron_levels_in_the_gap_eV": {"HSE06": ["0.17: up, filled, 70% on Mo, 30% on Te", "0.56: up, filled, 69% on Mo, 30% on Te", "0.15: down, filled, 70% on Mo, 30% on Te", "0.72: down, filled, 69% on Mo, 30% on Te"], "r²SCAN+rVV10 with spin–orbit coupling": ["0.11 (×2): filled", "0.85 (×2): filled"]}, "charge_correction_eV": 0.55, "nearest_atoms": ["Tl 0.00 0.00 4.21", "Te 1.64 -0.89 1.67", "Te -1.88 -0.89 1.75", "Te -0.13 2.31 1.87", "Mo -0.19 0.37 0.03"], "next_states_found": [{"higher_by_eV": {"HSE06": 0.24}, "net_spin_μB": 0, "structure": "One Tl lies 2.46 Å beyond the sheet's outer plane of atoms, in line with a site of Mo along the normal, with 3 Te at 3.20 (×2) and 3.33 Å."}, {"higher_by_eV": {"HSE06": 0.29}, "net_spin_μB": 0, "structure": "One Tl lies 2.38 Å beyond the sheet's outer plane of atoms, in line with a site of Mo along the normal, with 3 Te at 3.16, 3.21 and 3.29 Å."}]}], "lowest_neutral_shapes_of_the_search": [{"method": "r²SCAN+rVV10, roughly, in the small cell", "above_the_lowest_eV": 0.0, "net_spin_μB": 1, "structure": "One Tl lies 2.43 Å beyond the sheet's outer plane of atoms, in line with a site of Mo along the normal, with 3 Te at 3.20 (×2) and 3.29 Å."}, {"method": "r²SCAN+rVV10, roughly, in the small cell", "above_the_lowest_eV": 0.13, "net_spin_μB": 1, "structure": "One Tl lies 2.53 Å beyond the sheet's outer plane of atoms, in a hollow, with 3 Te at 3.20, 3.29 and 3.38 Å."}, {"method": "r²SCAN+rVV10, roughly, in the small cell", "above_the_lowest_eV": 0.15, "net_spin_μB": 1, "structure": "One Tl lies 2.59 Å beyond the sheet's outer plane of atoms, bridging two atoms, with 2 Te at 3.21 Å."}], "run_times": ["r²SCAN+rVV10 single point in our DFT code (36 atoms): 14 s on 4 vCPUs (AMD EPYC).", "r²SCAN+rVV10 rough relaxations of the search, up to eight in turn, in our DFT code, 22 runs (37 atoms): 57 to 12,987 s each on 4 vCPUs (AMD EPYC 9755).", "relaxations with a learned potential, and not DFT (37 atoms): 8 s on one shared H100.", "r²SCAN+rVV10 single point in our DFT code, 6 runs (108 to 109 atoms): 43 to 520 s each on 16 vCPUs (AMD EPYC, AMD EPYC 9755, Intel Xeon 6975P-C).", "r²SCAN+rVV10 relaxation in our DFT code, 17 runs (109 atoms): 106 to 3,413 s each on 16 vCPUs (AMD EPYC 9755, Intel Xeon 6975P-C, Intel Xeon Platinum 8488C).", "HSE06 single point in our DFT code (108 atoms): 14 s on one H100.", "HSE06 relaxation in our DFT code, 18 runs (109 atoms): 13 to 74 s each on one H100.", "HSE06 search for a lower electronic state in our DFT code, 4 runs (109 atoms): 57 to 204 s each on one H100.", "r²SCAN+rVV10 search for a lower electronic state in our DFT code, 4 runs (109 atoms): 968 to 4,120 s each on 16 vCPUs (AMD EPYC 9755).", "screened hybrid single point in our DFT code (108 atoms): 31 s on one H200.", "screened hybrid single point with a search for a lower electronic state in our DFT code, 4 runs (109 atoms): 59 to 180 s each on one H100.", "rev-vdW-DF2 single point in our DFT code (108 atoms): 26 s on 16 vCPUs (AMD EPYC).", "rev-vdW-DF2 relaxation with a search for a lower electronic state in our DFT code, 4 runs (109 atoms): 157 to 1,086 s each on 16 vCPUs (AMD EPYC 9755).", "r²SCAN+rVV10 spin–orbit single point in our DFT code (108 atoms): 15 s on one H200.", "r²SCAN+rVV10 spin–orbit single point with a search for a lower electronic state in our DFT code, 4 runs (109 atoms): 23 to 65 s each on one H100."]}